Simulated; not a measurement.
{"formula": "CaEu(CN2)Cl2", "space_group": "Cm", "property": "relaxed structure and formation energy", "method": {"name": "r²SCAN", "program": "dft", "known_error": "On compounds other than oxides and halides in our tests, it missed measured formation enthalpies by 0.06 eV per atom and volumes by 1.6% on average. Its competing phases and elements may have used any of our builds. Put on one zero, their energies agreed within 0.13 meV per atom in nine of ten, but about one magnetic run in fifty ended in another state."}, "notes": ["A learned potential took the relaxation's first steps, and DFT finished it. No distortion of lower symmetry was looked for, except any that an order of spins or orbitals brings, so the crystal may be unstable against one.", "The hull is built from a list of measured and predicted phases of these elements, in the same method. Most of those were relaxed by a learned potential and then loosely by DFT, which in a few left the potential's cell as it was.", "A label such as N1 counts that element's sites, in the structure's order.", "Our list of phases has no other structure of this formula, so none was compared.", "r²SCAN can make the volume of a compound of divalent Eu 5% too small.", "r²SCAN can choose the wrong magnetic order, or give one to a crystal that really has none."], "caution": "Some of these results are doubtful; see the notes after them.", "values": {"formation_energy_eV_per_atom": -1.763, "energy_above_hull_meV_per_atom": 6, "cohesive_energy_eV_per_atom": 5.2, "band_gap_eV": 1.34, "gap_is_direct": true, "least_direct_gap_eV": 1.34, "density_g_per_cm3": 3.7, "volume_Å3_per_atom": 19.4, "magnetic_order": "ferromagnetic", "kind_of_order_is_decided_in_this_method": false, "net_moment_μB_per_formula_unit": 7.0, "dimensions_of_bonding": 3, "is_polar": true, "nearest_neighbours_Å": {"C–N": 1.23, "Ca–N": 2.47, "Eu–N": 2.55, "Ca–Cl": 2.9}, "neighbours": {"Ca": "3 N (1 at 2.47 and 2 at 2.48 Å) and 4 Cl (2 at 2.90, 1 at 2.91 and 1 at 2.99 Å)", "Eu": "3 N (2 at 2.55 and 1 at 2.62 Å) and 4 Cl (1 at 2.95, 2 at 2.96 and 1 at 2.97 Å)", "C": "2 N at 1.23 Å (180° apart)", "N1": "1 C at 1.23 Å, 2 Ca at 2.48 Å and 1 Eu at 2.62 Å", "N2": "1 C at 1.23 Å, 1 Ca at 2.47 Å and 2 Eu at 2.55 Å", "Cl1": "1 Ca at 2.91 Å and 3 Eu (1 at 2.95 and 2 at 2.96 Å)", "Cl2": "3 Ca (2 at 2.90 and 1 at 2.99 Å) and 1 Eu at 2.97 Å"}, "shortest_distances_of_other_pairs_Å": {"Ca–C": 3.15, "Eu–C": 3.25, "Ca–Eu": 3.88}, "lowest_mixture_of_other_formulas": [{"formula": "Ca2(CN2)Cl2", "space_group": "C2/m", "share_of_atoms": 0.5, "formation_energy_eV_per_atom": -1.781, "structure_is_from": "OQMD"}, {"formula": "Eu2(CN2)Cl2", "space_group": "C2/m", "share_of_atoms": 0.5, "formation_energy_eV_per_atom": -1.756, "structure_is_from": "the Materials Project"}], "energy_above_that_mixture_meV_per_atom": 6}, "structure": {"cell": {"a": 9.488, "b": 4.083, "c": 7.085, "beta": 98.25}, "sites": [["Ca", "2a", 0, 0, 0], ["Eu", "2a", 0.3684, 0, 0.5429], ["C", "2a", 0.6865, 0, 0.7836], ["N", "2a", 0.5693, 0, 0.8384], ["N", "2a", 0.8038, 0, 0.7294], ["Cl", "2a", 0.059, 0, 0.4143], ["Cl", "2a", 0.3149, 0, 0.1194]], "relaxed_in": "r²SCAN", "before_relaxation": {"source": "a calculated one from the Open Quantum Materials Database", "space_group": "Cm", "cell": {"a": 9.419, "b": 4.032, "c": 6.994, "beta": 98.52}, "sites": [["Ca", "2a", 0, 0, 0], ["Eu", "2a", 0.37, 0, 0.5401], ["C", "2a", 0.6863, 0, 0.7761], ["N", "2a", 0.5678, 0, 0.8327], ["N", "2a", 0.8047, 0, 0.7202], ["Cl", "2a", 0.0599, 0, 0.4163], ["Cl", "2a", 0.3135, 0, 0.1216]]}}, "notes_on_the_results": {"notes": ["Through its 3 N and 4 Cl, Ca shares edges with 2 Ca and 5 Eu, and corners with 4 Ca. Through its 3 N and 4 Cl, Eu shares edges with 5 Ca and 2 Eu, and corners with 4 Eu. That count leaves out C.", "The formation energy is relative to fcc Ca, distorted bcc Eu (antiferromagnetic in r²SCAN), graphite, N₂ molecules and Cl₂ molecules.", "The magnetic order is undecided, since the lowest states are too close to rank with confidence.", "The gap depends on the order: in r²SCAN and on the same k-points, another state, with opposed spins and no net moment, has a gap that is 0.09 eV wider.", "The band gap is direct, at the zone-boundary point k = (1, 0, 0). Both edges of the gap belong to the majority spin. r²SCAN puts europium's filled 4f states too high, so the real gap may be much wider than r²SCAN's. Here k is in the reciprocal axes of the conventional cell."]}, "run_times": {"relaxation_and_ground_state": ["The learned potential PET-OMat, first guess at the structure, which DFT may not use (7 atoms): 9 s on 4 vCPUs (AMD EPYC).", "r²SCAN single point, 11 runs (spin-polarised): from 16 s (7 atoms, 72 k-points, light settings) to 54 s (7 atoms, 288 k-points) on 4 vCPUs (Intel Xeon), summing to 4.4 min.", "r²SCAN single point, 5 runs (spin-polarised): from 5 s (14 atoms, 50 k-points, light settings) to 32 s (28 atoms, 80 k-points) on 16 vCPUs, summing to 1.8 min.", "r²SCAN relaxation (7 atoms, 72 k-points, spin-polarised, 6 steps): 35 s on 4 vCPUs (Intel Xeon).", "r²SCAN single point with band energies, 3 runs (7 atoms, 320 k-points, spin-polarised): from 16 s (bands at 20 k-points) to 22 s (bands at 142 k-points) on 16 vCPUs (Intel Xeon), summing to 58 s.", "Together these used 65 vCPU-minutes."]}}